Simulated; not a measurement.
{"series": "insertion in a surface bond, as the reaction changes (crystal: Si; face: (110); cover of the other sites: H; at a surface Si atom)", "what_changes": "the reaction", "about": "These values are gathered from the members' own records, and the series may have further members that aren't given here. A pair of members is compared in the methods that have both. The methods disagree on it if two put it in opposite orders, each by more than any stated margin, and it's otherwise too close to tell if one is within that margin. Signs are counted likewise. A percentage is null where the mean size is within the margin. Agreement between methods doesn't show that they're right.", "quantities": [{"quantity": "the barrier from the lowest earlier minimum on the surface to the saddle, in eV", "methods_and_checks": ["Plane-wave PAW DFT on slabs in VASP 6.6.1, with no zero-point terms. A learned potential proposed the structures, r²SCAN+rVV10 converged them, and any other method is a single point on those. This sort of step hasn't been checked against measurements. Where 17 of our saddles' energies from the gas were set against experiments, mostly for small molecules on silicon and metals, r²SCAN+rVV10 was off by 0.38 eV on average (70% of their mean size), and too low in 16. On the same structures the error was 0.30 eV (55%) in rev-vdW-DF2, 0.28 eV (51%) in RPBE. These checks, and any counts of repeated searches, are from calculations in our DFT code, another code. On our DFT code's structures for 81 cases, VASP's barriers and energies differed from that code's by a mean 0.016 eV in r²SCAN+rVV10 (1.4% of their mean size), by 0.009 eV or less in HSE06-D3(BJ) and RPBE (under 1%), and by 0.031 eV in rev-vdW-DF2 (3%). In the 38 quickest of 64 cases that were repeated whole, r²SCAN+rVV10's values differed by a median 0.013 eV (1%). But three of those searches ended with another path or site, and had values up to fourfold, or 1.5 eV, apart. RPBE has no dispersion term, so can put a state that dispersion binds, as it does a large adsorbed molecule, far too high. The methods' agreement is therefore also counted without it. A value “on a cluster” is a hybrid's on the slab, corrected to the named method on a cluster that is cut from it, and so isn't independent of that hybrid's."], "members": [{"member": "GaCH₃(g) + H* → GaH(CH₃)*", "r²SCAN+rVV10": 0.43, "CCSD(T) on a cluster": 0.77, "HSE06-D3(BJ)": 0.62, "rev-vdW-DF2": 0.55, "RPBE": 0.75, "ωB97M-V on a cluster": 0.82}, {"member": "SnCl₂(g) + H* → SnHCl₂*", "r²SCAN+rVV10": 1.65, "CCSD(T) on a cluster": 1.76, "HSE06-D3(BJ)": 1.68, "rev-vdW-DF2": 1.68, "RPBE": 1.86, "ωB97M-V on a cluster": 1.78}], "agreement": {"margin": 0.03, "all methods but CCSD(T) on a cluster and RPBE and ωB97M-V on a cluster": {"on_each_member's_sign": {"agree": 2, "disagree": 0}, "on_each_pair's_order": {"agree": 1, "disagree": 0}}, "all methods": {"on_each_member's_sign": {"agree": 2, "disagree": 0}, "on_each_pair's_order": {"agree": 1, "disagree": 0}}, "HSE06-D3(BJ) against r²SCAN+rVV10": {"on_each_member's_sign": {"agree": 2, "disagree": 0}, "on_each_pair's_order": {"agree": 1, "disagree": 0}, "mean_difference": 0.11, "mean_absolute_difference_as_percent_of_the_mean_size": 10.6, "mean_absolute_difference_in_changes_between_members_as_percent_of_their_mean_size": 13.1}, "rev-vdW-DF2 against r²SCAN+rVV10": {"on_each_member's_sign": {"agree": 2, "disagree": 0}, "on_each_pair's_order": {"agree": 1, "disagree": 0}, "mean_difference": 0.075, "mean_absolute_difference_as_percent_of_the_mean_size": 7.2, "mean_absolute_difference_in_changes_between_members_as_percent_of_their_mean_size": 7.4}, "CCSD(T) on a cluster against r²SCAN+rVV10": {"on_each_member's_sign": {"agree": 2, "disagree": 0}, "on_each_pair's_order": {"agree": 1, "disagree": 0}, "mean_difference": 0.225, "mean_absolute_difference_as_percent_of_the_mean_size": 21.6, "mean_absolute_difference_in_changes_between_members_as_percent_of_their_mean_size": 18.9}, "RPBE against r²SCAN+rVV10": {"on_each_member's_sign": {"agree": 2, "disagree": 0}, "on_each_pair's_order": {"agree": 1, "disagree": 0}, "mean_difference": 0.265, "mean_absolute_difference_as_percent_of_the_mean_size": 25.5, "mean_absolute_difference_in_changes_between_members_as_percent_of_their_mean_size": 9.0}, "ωB97M-V on a cluster against r²SCAN+rVV10": {"on_each_member's_sign": {"agree": 2, "disagree": 0}, "on_each_pair's_order": {"agree": 1, "disagree": 0}, "mean_difference": 0.26, "mean_absolute_difference_as_percent_of_the_mean_size": 25.0, "mean_absolute_difference_in_changes_between_members_as_percent_of_their_mean_size": 21.3}}}, {"quantity": "the largest rise on the whole way from the reactants to the products, any desorption included, in eV", "methods_and_checks": ["Plane-wave PAW DFT on slabs in VASP 6.6.1, with no zero-point terms. A learned potential proposed the structures, r²SCAN+rVV10 converged them, and any other method is a single point on those. This sort of step hasn't been checked against measurements. Where 17 of our saddles' energies from the gas were set against experiments, mostly for small molecules on silicon and metals, r²SCAN+rVV10 was off by 0.38 eV on average (70% of their mean size), and too low in 16. On the same structures the error was 0.30 eV (55%) in rev-vdW-DF2, 0.28 eV (51%) in RPBE. These checks, and any counts of repeated searches, are from calculations in our DFT code, another code. On our DFT code's structures for 81 cases, VASP's barriers and energies differed from that code's by a mean 0.016 eV in r²SCAN+rVV10 (1.4% of their mean size), by 0.009 eV or less in HSE06-D3(BJ) and RPBE (under 1%), and by 0.031 eV in rev-vdW-DF2 (3%). In the 38 quickest of 64 cases that were repeated whole, r²SCAN+rVV10's values differed by a median 0.013 eV (1%). But three of those searches ended with another path or site, and had values up to fourfold, or 1.5 eV, apart. RPBE has no dispersion term, so can put a state that dispersion binds, as it does a large adsorbed molecule, far too high. The methods' agreement is therefore also counted without it. A value “on a cluster” is a hybrid's on the slab, corrected to the named method on a cluster that is cut from it, and so isn't independent of that hybrid's."], "members": [{"member": "GaCH₃(g) + H* → GaH(CH₃)*", "r²SCAN+rVV10": 0.43, "CCSD(T) on a cluster": 0.77, "HSE06-D3(BJ)": 0.62, "rev-vdW-DF2": 0.55, "RPBE": 0.89, "ωB97M-V on a cluster": 0.82}, {"member": "SnCl₂(g) + H* → SnHCl₂*", "r²SCAN+rVV10": 1.65, "CCSD(T) on a cluster": 1.76, "HSE06-D3(BJ)": 1.68, "rev-vdW-DF2": 1.68, "RPBE": 1.94, "ωB97M-V on a cluster": 1.78}], "agreement": {"margin": 0.03, "all methods but CCSD(T) on a cluster and RPBE and ωB97M-V on a cluster": {"on_each_member's_sign": {"agree": 2, "disagree": 0}, "on_each_pair's_order": {"agree": 1, "disagree": 0}}, "all methods": {"on_each_member's_sign": {"agree": 2, "disagree": 0}, "on_each_pair's_order": {"agree": 1, "disagree": 0}}, "HSE06-D3(BJ) against r²SCAN+rVV10": {"on_each_member's_sign": {"agree": 2, "disagree": 0}, "on_each_pair's_order": {"agree": 1, "disagree": 0}, "mean_difference": 0.11, "mean_absolute_difference_as_percent_of_the_mean_size": 10.6, "mean_absolute_difference_in_changes_between_members_as_percent_of_their_mean_size": 13.1}, "rev-vdW-DF2 against r²SCAN+rVV10": {"on_each_member's_sign": {"agree": 2, "disagree": 0}, "on_each_pair's_order": {"agree": 1, "disagree": 0}, "mean_difference": 0.075, "mean_absolute_difference_as_percent_of_the_mean_size": 7.2, "mean_absolute_difference_in_changes_between_members_as_percent_of_their_mean_size": 7.4}, "CCSD(T) on a cluster against r²SCAN+rVV10": {"on_each_member's_sign": {"agree": 2, "disagree": 0}, "on_each_pair's_order": {"agree": 1, "disagree": 0}, "mean_difference": 0.225, "mean_absolute_difference_as_percent_of_the_mean_size": 21.6, "mean_absolute_difference_in_changes_between_members_as_percent_of_their_mean_size": 18.9}, "RPBE against r²SCAN+rVV10": {"on_each_member's_sign": {"agree": 2, "disagree": 0}, "on_each_pair's_order": {"agree": 1, "disagree": 0}, "mean_difference": 0.375, "mean_absolute_difference_as_percent_of_the_mean_size": 36.1, "mean_absolute_difference_in_changes_between_members_as_percent_of_their_mean_size": 13.9}, "ωB97M-V on a cluster against r²SCAN+rVV10": {"on_each_member's_sign": {"agree": 2, "disagree": 0}, "on_each_pair's_order": {"agree": 1, "disagree": 0}, "mean_difference": 0.26, "mean_absolute_difference_as_percent_of_the_mean_size": 25.0, "mean_absolute_difference_in_changes_between_members_as_percent_of_their_mean_size": 21.3}}}, {"quantity": "the saddle's energy from the gas, in eV", "methods_and_checks": ["Plane-wave PAW DFT on slabs in VASP 6.6.1, with no zero-point terms. A learned potential proposed the structures, r²SCAN+rVV10 converged them, and any other method is a single point on those. This sort of step hasn't been checked against measurements. Where 17 of our saddles' energies from the gas were set against experiments, mostly for small molecules on silicon and metals, r²SCAN+rVV10 was off by 0.38 eV on average (70% of their mean size), and too low in 16. On the same structures the error was 0.30 eV (55%) in rev-vdW-DF2, 0.28 eV (51%) in RPBE. These checks, and any counts of repeated searches, are from calculations in our DFT code, another code. On our DFT code's structures for 81 cases, VASP's barriers and energies differed from that code's by a mean 0.016 eV in r²SCAN+rVV10 (1.4% of their mean size), by 0.009 eV or less in HSE06-D3(BJ) and RPBE (under 1%), and by 0.031 eV in rev-vdW-DF2 (3%). In the 38 quickest of 64 cases that were repeated whole, r²SCAN+rVV10's values differed by a median 0.013 eV (1%). But three of those searches ended with another path or site, and had values up to fourfold, or 1.5 eV, apart. RPBE has no dispersion term, so can put a state that dispersion binds, as it does a large adsorbed molecule, far too high. The methods' agreement is therefore also counted without it. A value “on a cluster” is a hybrid's on the slab, corrected to the named method on a cluster that is cut from it, and so isn't independent of that hybrid's."], "members": [{"member": "GaCH₃(g) + H* → GaH(CH₃)*", "r²SCAN+rVV10": 0.1, "CCSD(T) on a cluster": 0.36, "HSE06-D3(BJ)": 0.14, "rev-vdW-DF2": 0.23, "RPBE": 0.89, "ωB97M-V on a cluster": 0.42}, {"member": "SnCl₂(g) + H* → SnHCl₂*", "r²SCAN+rVV10": 1.07, "CCSD(T) on a cluster": 1.13, "HSE06-D3(BJ)": 0.94, "rev-vdW-DF2": 1.11, "RPBE": 1.94, "ωB97M-V on a cluster": 1.13}], "agreement": {"margin": 0.03, "all methods but CCSD(T) on a cluster and RPBE and ωB97M-V on a cluster": {"on_each_member's_sign": {"agree": 2, "disagree": 0}, "on_each_pair's_order": {"agree": 1, "disagree": 0}}, "all methods": {"on_each_member's_sign": {"agree": 2, "disagree": 0}, "on_each_pair's_order": {"agree": 1, "disagree": 0}}, "HSE06-D3(BJ) against r²SCAN+rVV10": {"on_each_member's_sign": {"agree": 2, "disagree": 0}, "on_each_pair's_order": {"agree": 1, "disagree": 0}, "mean_difference": -0.045, "mean_absolute_difference_as_percent_of_the_mean_size": 14.5, "mean_absolute_difference_in_changes_between_members_as_percent_of_their_mean_size": 17.5}, "rev-vdW-DF2 against r²SCAN+rVV10": {"on_each_member's_sign": {"agree": 2, "disagree": 0}, "on_each_pair's_order": {"agree": 1, "disagree": 0}, "mean_difference": 0.085, "mean_absolute_difference_as_percent_of_the_mean_size": 14.5, "mean_absolute_difference_in_changes_between_members_as_percent_of_their_mean_size": 9.3}, "CCSD(T) on a cluster against r²SCAN+rVV10": {"on_each_member's_sign": {"agree": 2, "disagree": 0}, "on_each_pair's_order": {"agree": 1, "disagree": 0}, "mean_difference": 0.16, "mean_absolute_difference_as_percent_of_the_mean_size": 27.4, "mean_absolute_difference_in_changes_between_members_as_percent_of_their_mean_size": 20.6}, "RPBE against r²SCAN+rVV10": {"on_each_member's_sign": {"agree": 2, "disagree": 0}, "on_each_pair's_order": {"agree": 1, "disagree": 0}, "mean_difference": 0.83, "mean_absolute_difference_as_percent_of_the_mean_size": 141.9, "mean_absolute_difference_in_changes_between_members_as_percent_of_their_mean_size": 8.2}, "ωB97M-V on a cluster against r²SCAN+rVV10": {"on_each_member's_sign": {"agree": 2, "disagree": 0}, "on_each_pair's_order": {"agree": 1, "disagree": 0}, "mean_difference": 0.19, "mean_absolute_difference_as_percent_of_the_mean_size": 32.5, "mean_absolute_difference_in_changes_between_members_as_percent_of_their_mean_size": 26.8}}}, {"quantity": "the adsorption energy, in eV", "methods_and_checks": ["Plane-wave PAW DFT on slabs in VASP 6.6.1, with no zero-point terms. A learned potential proposed the structures, r²SCAN+rVV10 converged them, and any other method is a single point on those. This sort of step hasn't been checked against measurements. Where 17 of our saddles' energies from the gas were set against experiments, mostly for small molecules on silicon and metals, r²SCAN+rVV10 was off by 0.38 eV on average (70% of their mean size), and too low in 16. On the same structures the error was 0.30 eV (55%) in rev-vdW-DF2, 0.28 eV (51%) in RPBE. These checks, and any counts of repeated searches, are from calculations in our DFT code, another code. On our DFT code's structures for 81 cases, VASP's barriers and energies differed from that code's by a mean 0.016 eV in r²SCAN+rVV10 (1.4% of their mean size), by 0.009 eV or less in HSE06-D3(BJ) and RPBE (under 1%), and by 0.031 eV in rev-vdW-DF2 (3%). In the 38 quickest of 64 cases that were repeated whole, r²SCAN+rVV10's values differed by a median 0.013 eV (1%). But three of those searches ended with another path or site, and had values up to fourfold, or 1.5 eV, apart. RPBE has no dispersion term, so can put a state that dispersion binds, as it does a large adsorbed molecule, far too high. The methods' agreement is therefore also counted without it. A value “on a cluster” is a hybrid's on the slab, corrected to the named method on a cluster that is cut from it, and so isn't independent of that hybrid's."], "members": [{"member": "GaCH₃(g) + H* → GaH(CH₃)*", "r²SCAN+rVV10": -0.34, "CCSD(T) on a cluster": -0.4, "HSE06-D3(BJ)": -0.49, "rev-vdW-DF2": -0.32, "RPBE": 0.15, "ωB97M-V on a cluster": -0.4}, {"member": "SnCl₂(g) + H* → SnHCl₂*", "r²SCAN+rVV10": -0.58, "CCSD(T) on a cluster": -0.63, "HSE06-D3(BJ)": -0.74, "rev-vdW-DF2": -0.57, "RPBE": 0.08, "ωB97M-V on a cluster": -0.65}], "agreement": {"margin": 0.03, "all methods but CCSD(T) on a cluster and RPBE and ωB97M-V on a cluster": {"on_each_member's_sign": {"agree": 2, "disagree": 0}, "on_each_pair's_order": {"agree": 1, "disagree": 0}}, "all methods": {"on_each_member's_sign": {"agree": 0, "disagree": 2}, "on_each_pair's_order": {"agree": 1, "disagree": 0}}, "HSE06-D3(BJ) against r²SCAN+rVV10": {"on_each_member's_sign": {"agree": 2, "disagree": 0}, "on_each_pair's_order": {"agree": 1, "disagree": 0}, "mean_difference": -0.155, "mean_absolute_difference_as_percent_of_the_mean_size": 33.7, "mean_absolute_difference_in_changes_between_members_as_percent_of_their_mean_size": 4.2}, "rev-vdW-DF2 against r²SCAN+rVV10": {"on_each_member's_sign": {"agree": 2, "disagree": 0}, "on_each_pair's_order": {"agree": 1, "disagree": 0}, "mean_difference": 0.015, "mean_absolute_difference_as_percent_of_the_mean_size": 3.3, "mean_absolute_difference_in_changes_between_members_as_percent_of_their_mean_size": 4.2}, "CCSD(T) on a cluster against r²SCAN+rVV10": {"on_each_member's_sign": {"agree": 2, "disagree": 0}, "on_each_pair's_order": {"agree": 1, "disagree": 0}, "mean_difference": -0.055, "mean_absolute_difference_as_percent_of_the_mean_size": 12.0, "mean_absolute_difference_in_changes_between_members_as_percent_of_their_mean_size": 4.2}, "RPBE against r²SCAN+rVV10": {"on_each_member's_sign": {"agree": 0, "disagree": 2}, "on_each_pair's_order": {"agree": 1, "disagree": 0}, "mean_difference": 0.575, "mean_absolute_difference_as_percent_of_the_mean_size": 125.0, "mean_absolute_difference_in_changes_between_members_as_percent_of_their_mean_size": 70.8}, "ωB97M-V on a cluster against r²SCAN+rVV10": {"on_each_member's_sign": {"agree": 2, "disagree": 0}, "on_each_pair's_order": {"agree": 1, "disagree": 0}, "mean_difference": -0.065, "mean_absolute_difference_as_percent_of_the_mean_size": 14.1, "mean_absolute_difference_in_changes_between_members_as_percent_of_their_mean_size": 4.2}}}, {"quantity": "the reaction energy, in eV", "methods_and_checks": ["Plane-wave PAW DFT on slabs in VASP 6.6.1, with no zero-point terms. A learned potential proposed the structures, r²SCAN+rVV10 converged them, and any other method is a single point on those. This sort of step hasn't been checked against measurements. Where 17 of our saddles' energies from the gas were set against experiments, mostly for small molecules on silicon and metals, r²SCAN+rVV10 was off by 0.38 eV on average (70% of their mean size), and too low in 16. On the same structures the error was 0.30 eV (55%) in rev-vdW-DF2, 0.28 eV (51%) in RPBE. These checks, and any counts of repeated searches, are from calculations in our DFT code, another code. On our DFT code's structures for 81 cases, VASP's barriers and energies differed from that code's by a mean 0.016 eV in r²SCAN+rVV10 (1.4% of their mean size), by 0.009 eV or less in HSE06-D3(BJ) and RPBE (under 1%), and by 0.031 eV in rev-vdW-DF2 (3%). In the 38 quickest of 64 cases that were repeated whole, r²SCAN+rVV10's values differed by a median 0.013 eV (1%). But three of those searches ended with another path or site, and had values up to fourfold, or 1.5 eV, apart. RPBE has no dispersion term, so can put a state that dispersion binds, as it does a large adsorbed molecule, far too high. The methods' agreement is therefore also counted without it. A value “on a cluster” is a hybrid's on the slab, corrected to the named method on a cluster that is cut from it, and so isn't independent of that hybrid's."], "members": [{"member": "GaCH₃(g) + H* → GaH(CH₃)*", "r²SCAN+rVV10": -1.36, "CCSD(T) on a cluster": -1.19, "HSE06-D3(BJ)": -1.37, "rev-vdW-DF2": -1.09, "RPBE": -0.56, "ωB97M-V on a cluster": -1.16}, {"member": "SnCl₂(g) + H* → SnHCl₂*", "r²SCAN+rVV10": -0.47, "CCSD(T) on a cluster": -0.49, "HSE06-D3(BJ)": -0.66, "rev-vdW-DF2": -0.26, "RPBE": 0.45, "ωB97M-V on a cluster": -0.53}], "agreement": {"margin": 0.03, "all methods but CCSD(T) on a cluster and RPBE and ωB97M-V on a cluster": {"on_each_member's_sign": {"agree": 2, "disagree": 0}, "on_each_pair's_order": {"agree": 1, "disagree": 0}}, "all methods": {"on_each_member's_sign": {"agree": 1, "disagree": 1}, "on_each_pair's_order": {"agree": 1, "disagree": 0}}, "HSE06-D3(BJ) against r²SCAN+rVV10": {"on_each_member's_sign": {"agree": 2, "disagree": 0}, "on_each_pair's_order": {"agree": 1, "disagree": 0}, "mean_difference": -0.1, "mean_absolute_difference_as_percent_of_the_mean_size": 10.9, "mean_absolute_difference_in_changes_between_members_as_percent_of_their_mean_size": 20.2}, "rev-vdW-DF2 against r²SCAN+rVV10": {"on_each_member's_sign": {"agree": 2, "disagree": 0}, "on_each_pair's_order": {"agree": 1, "disagree": 0}, "mean_difference": 0.24, "mean_absolute_difference_as_percent_of_the_mean_size": 26.2, "mean_absolute_difference_in_changes_between_members_as_percent_of_their_mean_size": 6.7}, "CCSD(T) on a cluster against r²SCAN+rVV10": {"on_each_member's_sign": {"agree": 2, "disagree": 0}, "on_each_pair's_order": {"agree": 1, "disagree": 0}, "mean_difference": 0.075, "mean_absolute_difference_as_percent_of_the_mean_size": 10.4, "mean_absolute_difference_in_changes_between_members_as_percent_of_their_mean_size": 21.3}, "RPBE against r²SCAN+rVV10": {"on_each_member's_sign": {"agree": 1, "disagree": 1}, "on_each_pair's_order": {"agree": 1, "disagree": 0}, "mean_difference": 0.86, "mean_absolute_difference_as_percent_of_the_mean_size": 94.0, "mean_absolute_difference_in_changes_between_members_as_percent_of_their_mean_size": 13.5}, "ωB97M-V on a cluster against r²SCAN+rVV10": {"on_each_member's_sign": {"agree": 2, "disagree": 0}, "on_each_pair's_order": {"agree": 1, "disagree": 0}, "mean_difference": 0.07, "mean_absolute_difference_as_percent_of_the_mean_size": 14.2, "mean_absolute_difference_in_changes_between_members_as_percent_of_their_mean_size": 29.2}}}]}